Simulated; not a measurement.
{"formula": "SrLaCuTeS2", "space_group": "Cmcm", "property": "refractive index and optical absorption", "method": {"name": "r²SCAN+rVV10 by independent particles, moved to HSE06's gap, without excitons, local fields, phonons or spin–orbit coupling", "program": "dft", "known_error": "In our tests on 54 crystals with direct gaps over 1.2 eV, it missed the refractive index measured below the gap by 3% on average, while Abbe numbers were about a quarter too high, and absorption near the edge was often only half the measured."}, "notes": ["If p, d or f levels of Te form a band edge, spin–orbit coupling mixes them, which can brighten a weak or forbidden transition, though not one that parity forbids, and can shrink the spread between polarisations. r²SCAN+rVV10 misplaces the f levels of La, so the transitions from or to them are unreliable.", "The onsets share the error of HSE06's gap. In our tests on 80 compounds of Cu or Ag, HSE06 missed the measured gap by 0.35 eV on average, and was usually too narrow.", "Coordinates of k are in the reciprocal axes of the conventional cell.", "The remaining notes are on the crystal's structure and ground state.", "r²SCAN+rVV10 puts Cu's and Ag's filled d levels too high, so such a compound's gap is typically 0.6 to 1.1 eV too narrow, and can close."], "caution": "Some of these results are doubtful; see the notes after them.", "values": {"refractive_index_at_long_wavelengths": 2.49, "electronic_permittivity": 6.2, "refractive_index_at_589_nm": 2.71, "refractive_index_at_589_nm_by_polarisation": {"along a": 2.75, "along b": 2.63, "along c": 2.76}, "birefringence_at_long_wavelengths": 0.105, "birefringence_at_589_nm": 0.13, "abbe_number": null, "onset_of_direct_absorption_at_1_per_μm_eV": 2.51, "onset_above_band_gap_eV": 0.82, "onset_of_direct_absorption_at_10_per_μm_eV": 3.31, "direct_absorption_at_589_nm_per_μm": 0.3, "efficiency_of_an_ideal_solar_cell_0.5_μm_thick_by_direct_absorption_percent": 11.5}, "structure": {"cell": {"a": 4.138, "b": 13.833, "c": 11.564}, "sites": [["Sr", "4c", 0, 0.2147, 0.25], ["La", "4a", 0, 0, 0], ["Cu", "4c", 0, 0.5202, 0.25], ["Te", "4c", 0, 0.9012, 0.25], ["S", "8f", 0, 0.3767, 0.5912]], "relaxed_in": "r²SCAN+rVV10", "starting_structure": "a calculated one from the Open Quantum Materials Database"}, "ground_state": {"method": "r²SCAN+rVV10", "program": "dft", "energy_above_hull_meV_per_atom": 80, "magnetic_order": "none"}, "notes_on_the_results": {"notes": ["Every transition is moved up by 0.46 eV, which makes the least direct gap 1.70 eV, as in HSE06. That is also its band gap.", "The transition across r²SCAN+rVV10's least direct gap, at the zone-boundary point k = (0, 1, 0), is weak: its Kane energy 2|p|²/m is 0.07 eV, as a mean over polarisations (0.21 along a, 0.00 along b and 0.00 along c). The first transition at that point whose mean Kane energy is 1 eV or more lies 1.56 eV higher.", "Direct absorption that is under 1 per μm, but can still matter in a thick piece, begins at the least direct gap of 1.70 eV.", "Some polarisation reaches 1 per μm at 2.25 eV, and each has done so by 2.71 eV. But they don't all reach it at once until 3.00 eV. By axis, it is first reached at 2.25 eV along a, 2.48 eV along b and 2.70 eV along c.", "Up to 9 eV, the mean ε₂, smoothed, has peaks of 10 at 4.0 eV, 8.1 at 6.2 eV and 7.4 at 7.3 eV.", "Light of 589 nm lies above the direct gap, so the index there is the real part of a complex one, which we haven't tested and which can change fast with the wavelength. The mean index rises by 0.2389 from 656 to 486 nm, for an Abbe number of 7.2, which doesn't count, since the crystal absorbs at or near those wavelengths.", "Sunlight (AM1.5G) offers 22.6 mA/cm² above the band gap of 1.70 eV, of which a film 500 nm thick on a mirror, with no reflection at its front, absorbs 9.1. With only the radiative loss of a perfect absorber with that gap, a film's efficiency would be 11.5%.", "Spin–orbit coupling, which is left out, narrows the least direct gap by 0.07 eV, and may move the onsets by as much."]}, "run_times": {"this_property": ["HSE06 single point with band energies (12 atoms, 81 k-points, bands at 3 k-points): 69 s on 16 vCPUs (AMD EPYC).", "r²SCAN+rVV10 single point with independent-particle optics, 2 runs (12 atoms, 81 k-points): 45 s (1 k-point for the optics, 53 empty bands) and 11 min (94 empty bands) on 4 vCPUs (AMD EPYC).", "Together these used 66 vCPU-minutes."]}}